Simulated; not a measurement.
{"formula": "LaVO4", "space_group": "I4_1/amd", "property": "core-level shift in X-ray photoemission", "of": {"line": "La 3d", "reference": "fcc lanthanum, in space group 225"}, "method": {"name": "r²SCAN without spin–orbit coupling, with a core electron taken out of one atom in a supercell of 48 atoms, and the valence electrons relaxed (ΔSCF). Our own script subtracts the reference crystal's result", "program": "VASP 6.6.1, with our DFT code and pydefect 0.10.1 for a charged supercell's images", "known_error": "We have set no line of La against a measurement, and it may miss by more than other elements' did. In our tests on 16 lines of oxides with a gap, 11 shifts were 0.4 to 1.5 eV above the measured ones, by 1.1 on average, and the others, which were Ti's and those of the narrow-gap Bi₂O₂Se, were up to 0.8 below them."}, "notes": ["The hole leaves the supercell charged. The screening part includes a correction of +0.59 eV for its periodic images, with the electrons' permittivity of 3.6 to 4.5 that our DFT code gives in r²SCAN.", "Counted from the valence band's top, as the known error's measurements of such crystals are too, a shift tells as much of that top as of the atom's charge. Counted from the Fermi level, as most spectra are, the line would lie higher by up to that top's real distance from the conduction band. The top is r²SCAN's, whose error differs between kinds of state, so a small shift between two crystals with unlike tops may be the functional's.", "A real line of La is often split, since a hole can change the filling of the f shell or couple to it, and this gives only one energy for it. The shell needn't screen the hole here as it does in the reference, which can itself shift the line by 1 eV or more. In our tests, a second code's shift was 0.7 eV lower than VASP's for La in LaN, and 1.2 for Ce in CeO₂.", "A positive shift is a higher binding energy than the reference's. The initial-state part is from the level's depth in the ground state, and the screening part is positive where the hole is screened less well than in the reference. Satellites, vibrations and surfaces are left out.", "The level's depth is from the crystal's own cell, and the screening part from two runs of the supercell with the same settings, with the hole and without. There the hole's atom is a species of its own, and the others may have softer PAW files.", "The reference was calculated at its structure as relaxed in r²SCAN.", "The remaining notes are on the crystal's structure and ground state.", "In our tests on thirteen oxides of pentavalent V, the gap in r²SCAN was from 13% narrower than the measured one to 30% wider, and more often wider."], "structure": {"origin_choice": 2, "cell": {"a": 7.468, "c": 6.543}, "sites": [["La", "4a", 0, 0.75, 0.125], ["V", "4b", 0, 0.25, 0.375], ["O", "16h", 0, 0.0731, 0.2088]], "relaxed_in": "r²SCAN", "starting_structure": "a calculated one from the Materials Project"}, "values": {"binding_energy_shift_eV": 0.71, "initial_state_part_eV": -3.69, "screening_part_eV": 4.4, "counted_from": "the valence band's top", "reference_counted_from": "the Fermi level"}, "ground_state": {"method": "r²SCAN", "program": "our DFT code", "energy_above_hull_meV_per_atom": 0, "magnetic_order": "none"}, "notes_on_the_results": {"notes": ["Only the shift is given, since we have no measured line of the reference to set a scale."]}, "run_times": {"this_property": ["Our DFT code, r²SCAN DFPT permittivity and Born charges with their ground state (12 atoms, 45 k-points, 45-point k-mesh for the density and further k-points of its own for the field's response): 10 s on 4 vCPUs (AMD EPYC).", "pydefect, image-charge correction: 1 s on 4 vCPUs (AMD EPYC).", "Its runs, timed or not, include those on its reference."]}}